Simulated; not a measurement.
{"series": "on hydroxylated rutile SnO₂(110), with 4.7 terminal OH and 4.7 bridging OH per nm²: first MMe₃ binds at O–H and loses Me as CH₄; and in this step H₂O replaces the grafted group's Me with OH, releasing CH₄", "what_changes": "the central atom M", "about": "These values are gathered from the members' own records, and the series may have further members that aren't given here. A pair of members is compared in the methods that have both. The methods disagree on it if two put it in opposite orders, each by more than any stated margin, and it's otherwise too close to tell if one is within that margin. Signs are counted likewise. A percentage is null where the mean size is within the margin. Agreement between methods doesn't show that they're right.", "quantities": [{"quantity": "the barrier from the lowest earlier minimum on the surface to the saddle, in eV", "methods_and_checks": ["Plane-wave PAW DFT on slabs in the DFT code, with no zero-point terms. A learned potential proposed the structures, r²SCAN+rVV10 converged them, and any other method is a single point on those. This sort of step missed our check against measurements. Against 4 measured apparent activation energies, of silanes with silica's OH and of water with Al–CH₃, with zero-point terms added, r²SCAN+rVV10 was off by 0.27 eV on average (31% of their mean size), and too low in 2. On the same structures the error was 0.26 eV (30%) in HSE06-D3(BJ), 0.28 eV (33%) in rev-vdW-DF2, 0.48 eV (56%) in RPBE. Of 5 differences over 0.3 eV between those cases, r²SCAN+rVV10 had the right sign in 3, and was off by 0.45 eV (55%) on average. One reference was measured in supercritical CO₂, and one is our slope through two measured rates. No barrier of a metal precursor, or on a nitride, was checked. As a rough test of energies, one molecule's ligand exchanges in r²SCAN+rVV10 released this share of a whole cycle's measured heat, which includes the film's condensation: 72% for Al₂O₃. RPBE has no dispersion term, so can put a state that dispersion binds, as it does a large adsorbed molecule, far too high. The methods' agreement is therefore also counted without it."], "members": [{"member": "Ga", "r²SCAN+rVV10": 1.28, "HSE06-D3(BJ)": 1.37, "rev-vdW-DF2": 1.25, "RPBE": 1.3, "ωB97M-V": 1.44}, {"member": "In", "note": "Its own record lists a doubt.", "r²SCAN+rVV10": 1.06, "HSE06-D3(BJ)": 1.23, "rev-vdW-DF2": 1.16, "RPBE": 1.23, "ωB97M-V": 1.22}], "agreement": {"margin": 0.03, "all methods but RPBE": {"on_each_member's_sign": {"agree": 2, "disagree": 0}, "on_each_pair's_order": {"agree": 1, "disagree": 0}}, "all methods": {"on_each_member's_sign": {"agree": 2, "disagree": 0}, "on_each_pair's_order": {"agree": 1, "disagree": 0}}, "HSE06-D3(BJ) against r²SCAN+rVV10": {"on_each_member's_sign": {"agree": 2, "disagree": 0}, "on_each_pair's_order": {"agree": 1, "disagree": 0}, "mean_difference": 0.13, "mean_absolute_difference_as_percent_of_the_mean_size": 11.1, "mean_absolute_difference_in_changes_between_members_as_percent_of_their_mean_size": 36.4}, "rev-vdW-DF2 against r²SCAN+rVV10": {"on_each_member's_sign": {"agree": 2, "disagree": 0}, "on_each_pair's_order": {"agree": 1, "disagree": 0}, "mean_difference": 0.035, "mean_absolute_difference_as_percent_of_the_mean_size": 5.6, "mean_absolute_difference_in_changes_between_members_as_percent_of_their_mean_size": 59.1}, "ωB97M-V against r²SCAN+rVV10": {"on_each_member's_sign": {"agree": 2, "disagree": 0}, "on_each_pair's_order": {"agree": 1, "disagree": 0}, "mean_difference": 0.16, "mean_absolute_difference_as_percent_of_the_mean_size": 13.7, "mean_absolute_difference_in_changes_between_members_as_percent_of_their_mean_size": 0.0}, "RPBE against r²SCAN+rVV10": {"on_each_member's_sign": {"agree": 2, "disagree": 0}, "on_each_pair's_order": {"agree": 1, "disagree": 0}, "mean_difference": 0.095, "mean_absolute_difference_as_percent_of_the_mean_size": 8.1, "mean_absolute_difference_in_changes_between_members_as_percent_of_their_mean_size": 68.2}}}, {"quantity": "the largest rise on the whole way from the reactants to the products, any desorption included, in eV", "methods_and_checks": ["Plane-wave PAW DFT on slabs in the DFT code, with no zero-point terms. A learned potential proposed the structures, r²SCAN+rVV10 converged them, and any other method is a single point on those. This sort of step missed our check against measurements. Against 4 measured apparent activation energies, of silanes with silica's OH and of water with Al–CH₃, with zero-point terms added, r²SCAN+rVV10 was off by 0.27 eV on average (31% of their mean size), and too low in 2. On the same structures the error was 0.26 eV (30%) in HSE06-D3(BJ), 0.28 eV (33%) in rev-vdW-DF2, 0.48 eV (56%) in RPBE. Of 5 differences over 0.3 eV between those cases, r²SCAN+rVV10 had the right sign in 3, and was off by 0.45 eV (55%) on average. One reference was measured in supercritical CO₂, and one is our slope through two measured rates. No barrier of a metal precursor, or on a nitride, was checked. As a rough test of energies, one molecule's ligand exchanges in r²SCAN+rVV10 released this share of a whole cycle's measured heat, which includes the film's condensation: 72% for Al₂O₃. RPBE has no dispersion term, so can put a state that dispersion binds, as it does a large adsorbed molecule, far too high. The methods' agreement is therefore also counted without it."], "members": [{"member": "Ga", "r²SCAN+rVV10": 1.28, "HSE06-D3(BJ)": 1.37, "rev-vdW-DF2": 1.25, "RPBE": 1.3, "ωB97M-V": 1.44}, {"member": "In", "note": "Its own record lists a doubt.", "r²SCAN+rVV10": 1.06, "HSE06-D3(BJ)": 1.23, "rev-vdW-DF2": 1.16, "RPBE": 1.23, "ωB97M-V": 1.22}], "agreement": {"margin": 0.03, "all methods but RPBE": {"on_each_member's_sign": {"agree": 2, "disagree": 0}, "on_each_pair's_order": {"agree": 1, "disagree": 0}}, "all methods": {"on_each_member's_sign": {"agree": 2, "disagree": 0}, "on_each_pair's_order": {"agree": 1, "disagree": 0}}, "HSE06-D3(BJ) against r²SCAN+rVV10": {"on_each_member's_sign": {"agree": 2, "disagree": 0}, "on_each_pair's_order": {"agree": 1, "disagree": 0}, "mean_difference": 0.13, "mean_absolute_difference_as_percent_of_the_mean_size": 11.1, "mean_absolute_difference_in_changes_between_members_as_percent_of_their_mean_size": 36.4}, "rev-vdW-DF2 against r²SCAN+rVV10": {"on_each_member's_sign": {"agree": 2, "disagree": 0}, "on_each_pair's_order": {"agree": 1, "disagree": 0}, "mean_difference": 0.035, "mean_absolute_difference_as_percent_of_the_mean_size": 5.6, "mean_absolute_difference_in_changes_between_members_as_percent_of_their_mean_size": 59.1}, "ωB97M-V against r²SCAN+rVV10": {"on_each_member's_sign": {"agree": 2, "disagree": 0}, "on_each_pair's_order": {"agree": 1, "disagree": 0}, "mean_difference": 0.16, "mean_absolute_difference_as_percent_of_the_mean_size": 13.7, "mean_absolute_difference_in_changes_between_members_as_percent_of_their_mean_size": 0.0}, "RPBE against r²SCAN+rVV10": {"on_each_member's_sign": {"agree": 2, "disagree": 0}, "on_each_pair's_order": {"agree": 1, "disagree": 0}, "mean_difference": 0.095, "mean_absolute_difference_as_percent_of_the_mean_size": 8.1, "mean_absolute_difference_in_changes_between_members_as_percent_of_their_mean_size": 68.2}}}, {"quantity": "the saddle's energy from the gas, in eV", "methods_and_checks": ["Plane-wave PAW DFT on slabs in the DFT code, with no zero-point terms. A learned potential proposed the structures, r²SCAN+rVV10 converged them, and any other method is a single point on those. This sort of step missed our check against measurements. Against 4 measured apparent activation energies, of silanes with silica's OH and of water with Al–CH₃, with zero-point terms added, r²SCAN+rVV10 was off by 0.27 eV on average (31% of their mean size), and too low in 2. On the same structures the error was 0.26 eV (30%) in HSE06-D3(BJ), 0.28 eV (33%) in rev-vdW-DF2, 0.48 eV (56%) in RPBE. Of 5 differences over 0.3 eV between those cases, r²SCAN+rVV10 had the right sign in 3, and was off by 0.45 eV (55%) on average. One reference was measured in supercritical CO₂, and one is our slope through two measured rates. No barrier of a metal precursor, or on a nitride, was checked. As a rough test of energies, one molecule's ligand exchanges in r²SCAN+rVV10 released this share of a whole cycle's measured heat, which includes the film's condensation: 72% for Al₂O₃. RPBE has no dispersion term, so can put a state that dispersion binds, as it does a large adsorbed molecule, far too high. The methods' agreement is therefore also counted without it."], "members": [{"member": "Ga", "r²SCAN+rVV10": 0.46, "HSE06-D3(BJ)": 0.59, "rev-vdW-DF2": 0.5, "RPBE": 0.97, "ωB97M-V": 0.72}, {"member": "In", "note": "Its own record lists a doubt.", "r²SCAN+rVV10": 0.3, "HSE06-D3(BJ)": 0.5, "rev-vdW-DF2": 0.45, "RPBE": 0.92, "ωB97M-V": 0.53}], "agreement": {"margin": 0.03, "all methods but RPBE": {"on_each_member's_sign": {"agree": 2, "disagree": 0}, "on_each_pair's_order": {"agree": 1, "disagree": 0}}, "all methods": {"on_each_member's_sign": {"agree": 2, "disagree": 0}, "on_each_pair's_order": {"agree": 1, "disagree": 0}}, "HSE06-D3(BJ) against r²SCAN+rVV10": {"on_each_member's_sign": {"agree": 2, "disagree": 0}, "on_each_pair's_order": {"agree": 1, "disagree": 0}, "mean_difference": 0.165, "mean_absolute_difference_as_percent_of_the_mean_size": 43.4, "mean_absolute_difference_in_changes_between_members_as_percent_of_their_mean_size": 43.8}, "rev-vdW-DF2 against r²SCAN+rVV10": {"on_each_member's_sign": {"agree": 2, "disagree": 0}, "on_each_pair's_order": {"agree": 1, "disagree": 0}, "mean_difference": 0.095, "mean_absolute_difference_as_percent_of_the_mean_size": 25.0, "mean_absolute_difference_in_changes_between_members_as_percent_of_their_mean_size": 68.8}, "ωB97M-V against r²SCAN+rVV10": {"on_each_member's_sign": {"agree": 2, "disagree": 0}, "on_each_pair's_order": {"agree": 1, "disagree": 0}, "mean_difference": 0.245, "mean_absolute_difference_as_percent_of_the_mean_size": 64.5, "mean_absolute_difference_in_changes_between_members_as_percent_of_their_mean_size": 18.7}, "RPBE against r²SCAN+rVV10": {"on_each_member's_sign": {"agree": 2, "disagree": 0}, "on_each_pair's_order": {"agree": 1, "disagree": 0}, "mean_difference": 0.565, "mean_absolute_difference_as_percent_of_the_mean_size": 148.7, "mean_absolute_difference_in_changes_between_members_as_percent_of_their_mean_size": 68.8}}}, {"quantity": "the adsorption energy, in eV", "methods_and_checks": ["Plane-wave PAW DFT on slabs in the DFT code, with no zero-point terms. A learned potential proposed the structures, r²SCAN+rVV10 converged them, and any other method is a single point on those. This sort of step missed our check against measurements. Against 4 measured apparent activation energies, of silanes with silica's OH and of water with Al–CH₃, with zero-point terms added, r²SCAN+rVV10 was off by 0.27 eV on average (31% of their mean size), and too low in 2. On the same structures the error was 0.26 eV (30%) in HSE06-D3(BJ), 0.28 eV (33%) in rev-vdW-DF2, 0.48 eV (56%) in RPBE. Of 5 differences over 0.3 eV between those cases, r²SCAN+rVV10 had the right sign in 3, and was off by 0.45 eV (55%) on average. One reference was measured in supercritical CO₂, and one is our slope through two measured rates. No barrier of a metal precursor, or on a nitride, was checked. As a rough test of energies, one molecule's ligand exchanges in r²SCAN+rVV10 released this share of a whole cycle's measured heat, which includes the film's condensation: 72% for Al₂O₃. RPBE has no dispersion term, so can put a state that dispersion binds, as it does a large adsorbed molecule, far too high. The methods' agreement is therefore also counted without it."], "members": [{"member": "Ga", "note": "In its adsorbed state a bond of the surface's own has already changed.", "r²SCAN+rVV10": -0.82, "HSE06-D3(BJ)": -0.78, "rev-vdW-DF2": -0.75, "RPBE": -0.33, "ωB97M-V": -0.72}, {"member": "In", "note": "Its own record lists a doubt.", "r²SCAN+rVV10": -0.77, "HSE06-D3(BJ)": -0.73, "rev-vdW-DF2": -0.71, "RPBE": -0.3, "ωB97M-V": -0.69}], "agreement": {"margin": 0.03, "all methods but RPBE": {"on_each_member's_sign": {"agree": 2, "disagree": 0}, "on_each_pair's_order": {"agree": 0, "disagree": 0, "too_close_to_tell": 1}}, "all methods": {"on_each_member's_sign": {"agree": 2, "disagree": 0}, "on_each_pair's_order": {"agree": 0, "disagree": 0, "too_close_to_tell": 1}}, "HSE06-D3(BJ) against r²SCAN+rVV10": {"on_each_member's_sign": {"agree": 2, "disagree": 0}, "on_each_pair's_order": {"agree": 1, "disagree": 0}, "mean_difference": 0.04, "mean_absolute_difference_as_percent_of_the_mean_size": 5.0, "mean_absolute_difference_in_changes_between_members_as_percent_of_their_mean_size": 0.0}, "rev-vdW-DF2 against r²SCAN+rVV10": {"on_each_member's_sign": {"agree": 2, "disagree": 0}, "on_each_pair's_order": {"agree": 1, "disagree": 0}, "mean_difference": 0.065, "mean_absolute_difference_as_percent_of_the_mean_size": 8.2, "mean_absolute_difference_in_changes_between_members_as_percent_of_their_mean_size": 20.0}, "ωB97M-V against r²SCAN+rVV10": {"on_each_member's_sign": {"agree": 2, "disagree": 0}, "on_each_pair's_order": {"agree": 0, "disagree": 0, "too_close_to_tell": 1}, "mean_difference": 0.09, "mean_absolute_difference_as_percent_of_the_mean_size": 11.3, "mean_absolute_difference_in_changes_between_members_as_percent_of_their_mean_size": 40.0}, "RPBE against r²SCAN+rVV10": {"on_each_member's_sign": {"agree": 2, "disagree": 0}, "on_each_pair's_order": {"agree": 0, "disagree": 0, "too_close_to_tell": 1}, "mean_difference": 0.48, "mean_absolute_difference_as_percent_of_the_mean_size": 60.4, "mean_absolute_difference_in_changes_between_members_as_percent_of_their_mean_size": 40.0}}}, {"quantity": "the reaction energy, in eV", "methods_and_checks": ["Plane-wave PAW DFT on slabs in the DFT code, with no zero-point terms. A learned potential proposed the structures, r²SCAN+rVV10 converged them, and any other method is a single point on those. This sort of step missed our check against measurements. Against 4 measured apparent activation energies, of silanes with silica's OH and of water with Al–CH₃, with zero-point terms added, r²SCAN+rVV10 was off by 0.27 eV on average (31% of their mean size), and too low in 2. On the same structures the error was 0.26 eV (30%) in HSE06-D3(BJ), 0.28 eV (33%) in rev-vdW-DF2, 0.48 eV (56%) in RPBE. Of 5 differences over 0.3 eV between those cases, r²SCAN+rVV10 had the right sign in 3, and was off by 0.45 eV (55%) on average. One reference was measured in supercritical CO₂, and one is our slope through two measured rates. No barrier of a metal precursor, or on a nitride, was checked. As a rough test of energies, one molecule's ligand exchanges in r²SCAN+rVV10 released this share of a whole cycle's measured heat, which includes the film's condensation: 72% for Al₂O₃. RPBE has no dispersion term, so can put a state that dispersion binds, as it does a large adsorbed molecule, far too high. The methods' agreement is therefore also counted without it."], "members": [{"member": "Ga", "r²SCAN+rVV10": -1.37, "HSE06-D3(BJ)": -1.27, "rev-vdW-DF2": -1.29, "RPBE": -1.25, "ωB97M-V": -1.2}, {"member": "In", "note": "Its own record lists a doubt.", "r²SCAN+rVV10": -1.03, "HSE06-D3(BJ)": -0.91, "rev-vdW-DF2": -0.93, "RPBE": -0.9, "ωB97M-V": -0.92}], "agreement": {"margin": 0.03, "all methods but RPBE": {"on_each_member's_sign": {"agree": 2, "disagree": 0}, "on_each_pair's_order": {"agree": 1, "disagree": 0}}, "all methods": {"on_each_member's_sign": {"agree": 2, "disagree": 0}, "on_each_pair's_order": {"agree": 1, "disagree": 0}}, "HSE06-D3(BJ) against r²SCAN+rVV10": {"on_each_member's_sign": {"agree": 2, "disagree": 0}, "on_each_pair's_order": {"agree": 1, "disagree": 0}, "mean_difference": 0.11, "mean_absolute_difference_as_percent_of_the_mean_size": 9.2, "mean_absolute_difference_in_changes_between_members_as_percent_of_their_mean_size": 5.9}, "rev-vdW-DF2 against r²SCAN+rVV10": {"on_each_member's_sign": {"agree": 2, "disagree": 0}, "on_each_pair's_order": {"agree": 1, "disagree": 0}, "mean_difference": 0.09, "mean_absolute_difference_as_percent_of_the_mean_size": 7.5, "mean_absolute_difference_in_changes_between_members_as_percent_of_their_mean_size": 5.9}, "ωB97M-V against r²SCAN+rVV10": {"on_each_member's_sign": {"agree": 2, "disagree": 0}, "on_each_pair's_order": {"agree": 1, "disagree": 0}, "mean_difference": 0.14, "mean_absolute_difference_as_percent_of_the_mean_size": 11.7, "mean_absolute_difference_in_changes_between_members_as_percent_of_their_mean_size": 17.6}, "RPBE against r²SCAN+rVV10": {"on_each_member's_sign": {"agree": 2, "disagree": 0}, "on_each_pair's_order": {"agree": 1, "disagree": 0}, "mean_difference": 0.125, "mean_absolute_difference_as_percent_of_the_mean_size": 10.4, "mean_absolute_difference_in_changes_between_members_as_percent_of_their_mean_size": 2.9}}}]}